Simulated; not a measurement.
{"formula": "Sc3Ni4Ga2", "space_group": "C2/m", "property": "optical response and colour of a metal", "method": {"name": "r²SCAN", "program": "dft", "known_error": "In our tests on 21 metals, its reflectance near 633 nm missed the measured one by 4 percentage points in the median, but by 19 to 28 in copper, TiN and AuAl₂, and in an earlier test by 38 in VN."}, "notes": ["The spectrum is that of independent particles, without local fields or spin–orbit coupling. The free electrons' damping isn't calculated, but taken as 0.1 eV. The transitions between bands are smeared by 0.1 eV, and their lifetimes, which would smooth peaks and dips, are left out.", "A reflectance is a flat surface's at normal incidence, and the colour is that of its mirror reflection in daylight. They and ε are means over polarisations. The film is free-standing and has that mean ε, and the sunlight is AM1.5G. The sphere is far smaller than the wavelength, and a value for a range is a mean over photon energy.", "The lowest plasmon is taken as the first energy at which ε₁ rises through zero with an ε₂ under 2, or under 5 if that zero is sharp. The strongest peak of energy loss can lie far higher. Over 8 eV ε₁ often grazes zero, so the plasmon can be many eV wide, and another zero could have counted. Its energy hasn't been tested against measurement."], "structure": {"cell": {"a": 8.794, "b": 4.041, "c": 7.824, "beta": 95.2}, "sites": [["Sc", "2a", 0, 0, 0], ["Sc", "4i", 0.3706, 0, 0.6112], ["Ni", "4i", 0.0795, 0, 0.6328], ["Ni", "4i", 0.2769, 0, 0.9115], ["Ga", "4i", 0.3236, 0, 0.2188]], "relaxed_in": "r²SCAN", "starting_structure": "a calculated one from the Alexandria database"}, "values": {"unscreened_plasma_energy_of_free_electrons_eV": 3.61, "least_unscreened_plasma_energy_over_polarisations_eV": 2.59, "polarisation_of_plasmon_and_onset": "in the direction in which the crystal conducts best", "lowest_plasmon_eV": 13.97, "interband_onset_eV": null, "reflectance_percent": {"450 nm": 47, "550 nm": 52, "633 nm": 52, "650 nm": 52}, "permittivity_at_633_nm": {"ε1": 0.12, "ε2": 18}, "interband_ε2": {"0.5 eV": 93, "0.75 eV": 52, "1 eV": 26, "1.25 eV": 19, "1.5 eV": 17, "2 eV": 18, "3 eV": 13, "5 eV": 7.1}, "colour_CIELAB": {"L*": 77, "a*": -2, "b*": 4, "C*": 4}, "sunlight_absorbed_by_an_opaque_piece_percent": 41, "daylight_through_a_10_nm_film_percent": 26, "width_of_hyperbolic_range_eV": 0.0, "absorption_of_a_small_sphere_in_water_um2_per_um3": {"400 to 700 nm": 18, "700 to 1350 nm": 6.5}, "mean_interband_ε2_from_800_to_2500_nm": 37}, "ground_state": {"method": "r²SCAN", "program": "dft", "energy_above_hull_meV_per_atom": 73, "magnetic_order": "none"}, "notes_on_the_results": {"notes": ["The free electrons' plasma energy is 3.61 eV (4.6 along b, 3.3 at 23° from c and 2.6 at 28° from a). The plasmon is given for light polarised in the direction in which the crystal conducts best. That polarisation's ε₁ first rises through zero at 2.71 eV, but with an ε₂ of 10 that is too damped to count as a plasmon. The lowest zero that is sharp, or has little loss, is the plasmon at 13.97 eV.", "For light polarised in the direction in which the crystal conducts best, the ε₂ of the transitions between bands is already over 1 at 0.3 eV, the lowest energy that is looked at, so no onset is given. A clear window, in which it stays under 1 just above the plasmon, is looked for only where the plasmon lies under 5 eV.", "At 633 nm, by axis, ε is −2.1 + 12i along b, −1.6 + 19i perpendicular to the ab plane and 4.0 + 22i along a. Depending on the polarisation, the reflectance runs from 49 to 55%, a contrast of 6 points.", "The absorption of a small sphere of it in water has no strong, clear peak between 0.5 and 5 eV, but rises to 75 μm² per μm³ by 5 eV. The sphere's plasmon needs ε₁ near −3.5 and a small ε₂.", "From 1.16 eV to 2.16 eV, ε₁ is negative for one polarisation and positive for another, and that is the widest of several such stretches. But to count as hyperbolic it has to be larger in size than ε₂ in both, and no such range is 0.05 eV wide. Within that stretch it comes nearest at 1.88 eV, where ε is −3.2 + 12i along b and 4.2 + 21i at 4° from a."]}, "run_times": {"this_property": ["r²SCAN single point with independent-particle optics (9 atoms, 450 k-points, 225-point k-mesh for the optics, 145 bands, k·p interpolation between the k-points): 4.2 min on 4 vCPUs (Intel Xeon)."]}}